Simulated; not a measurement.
{"formula": "Ba3Sr6In", "space_group": "P2_1/m", "property": "relaxed structure and formation energy", "method": {"name": "r²SCAN", "program": "dft", "known_error": "On alloys and other crystals with few anions or none in our tests, it missed measured formation enthalpies by 0.05 eV per atom and volumes by 1.5% on average. Its competing phases and elements may have used any of our builds. Put on one zero, their energies agreed within 0.13 meV per atom in nine of ten, but about one magnetic run in fifty ended in another state."}, "notes": ["The hull is built from a list of measured and predicted phases of these elements, in the same method. Most of those were relaxed by a learned potential and then loosely by DFT, which in a few left the potential's cell as it was.", "The states at the Fermi level are averaged over about 0.1 eV.", "A label such as Ba1 counts that element's sites, in the structure's order.", "The formation energy is relative to bcc Ba, fcc Sr (ferromagnetic in r²SCAN, unlike the real metal; the moments lower that metal by about 8 meV per Sr atom) and tetragonal In.", "Our list of phases has no other structure of this formula, so none was compared."], "caution": "Some of these results are doubtful; see the notes after them.", "structure": {"cell": {"a": 14.611, "b": 4.278, "c": 17.653, "beta": 93.52}, "sites": [["Ba", "2e", 0.0308, 0.25, 0.2955], ["Ba", "2e", 0.1062, 0.25, 0.0784], ["Ba", "2e", 0.4376, 0.25, 0.8113], ["Sr", "2e", 0.2253, 0.25, 0.6605], ["Sr", "2e", 0.3774, 0.25, 0.0394], ["Sr", "2e", 0.5501, 0.25, 0.4138], ["Sr", "2e", 0.6909, 0.25, 0.6969], ["Sr", "2e", 0.812, 0.25, 0.1239], ["Sr", "2e", 0.8714, 0.25, 0.5162], ["In", "2e", 0.3113, 0.25, 0.4658]], "relaxed_in": "r²SCAN", "before_relaxation": {"source": "a calculated one from the Alexandria database", "space_group": "P2_1/m", "cell": {"a": 14.618, "b": 4.184, "c": 17.47, "beta": 92.31}, "sites": [["Ba", "2e", 0.0237, 0.25, 0.2973], ["Ba", "2e", 0.1017, 0.25, 0.0825], ["Ba", "2e", 0.4377, 0.25, 0.8133], ["Sr", "2e", 0.2261, 0.25, 0.6623], ["Sr", "2e", 0.3753, 0.25, 0.0423], ["Sr", "2e", 0.5461, 0.25, 0.4097], ["Sr", "2e", 0.7023, 0.25, 0.7078], ["Sr", "2e", 0.8093, 0.25, 0.1222], ["Sr", "2e", 0.8721, 0.25, 0.5152], ["In", "2e", 0.3148, 0.25, 0.4636]]}}, "values": {"formation_energy_eV_per_atom": -0.074, "energy_above_hull_meV_per_atom": 73, "cohesive_energy_eV_per_atom": 2.0, "band_gap_eV": 0.0, "states_at_fermi_level_per_eV_per_atom": 0.58, "unenhanced_sommerfeld_coefficient_mJ_per_K2_per_mol_of_atoms": 1.36, "density_g_per_cm3": 3.17, "volume_Å3_per_atom": 55.07, "magnetic_order": "ferrimagnetic", "kind_of_order_is_decided_in_this_method": false, "net_moment_μB_per_formula_unit": 0.04, "dimensions_of_bonding": 3, "is_polar": false, "nearest_neighbours_Å": {"Sr–In": 3.45, "Ba–Sr": 3.96, "Ba–Ba": 4.05}, "neighbours": {"Ba1": "3 Ba (1 at 4.05 and 2 at 4.28 Å) and 8 Sr at 4.13 to 4.66 Å", "Ba2": "5 Ba (1 at 4.05, 2 at 4.28 and 2 at 4.56 Å) and 4 Sr (1 at 4.06, 2 at 4.39 and 1 at 4.42 Å)", "Ba3": "9 Sr at 3.96 to 4.53 Å and 2 Ba at 4.28 Å", "Sr1": "1 In at 3.73 Å, 3 Ba (1 at 3.96 and 2 at 4.42 Å) and 8 Sr at 3.97 to 4.43 Å [anticuboctahedron]", "Sr2": "4 Ba (1 at 4.06, 1 at 4.17 and 2 at 4.24 Å) and 6 Sr (2 at 4.28, 2 at 4.42 and 2 at 4.47 Å)", "Sr3": "3 In (2 at 3.56 and 1 at 3.66 Å), 8 Sr at 4.06 to 4.47 Å and 2 Ba at 4.53 Å", "Sr4": "2 In at 3.58 Å (73° apart), 5 Sr (1 at 4.26, 2 at 4.28 and 2 at 4.47 Å) and 3 Ba (1 at 4.32 and 2 at 4.59 Å)", "Sr5": "6 Ba at 4.27 to 4.44 Å and 6 Sr (2 at 4.28, 2 at 4.42 and 2 at 4.43 Å)", "Sr6": "2 In at 3.45 Å (77° apart), 7 Sr at 3.97 to 4.39 Å and 3 Ba (2 at 4.13 and 1 at 4.66 Å)", "In": "8 Sr at 3.45 to 3.73 Å"}, "lowest_mixture_of_other_formulas": [{"formula": "BaSr", "space_group": "C2/m", "share_of_atoms": 0.594, "formation_energy_eV_per_atom": -0.016, "structure_is_by_analogy": true}, {"formula": "Sr28In11", "space_group": "Imm2", "share_of_atoms": 0.354, "formation_energy_eV_per_atom": -0.388, "structure_is_from": "the Materials Project"}, {"formula": "BaSr17", "space_group": "C2/m", "share_of_atoms": 0.051, "formation_energy_eV_per_atom": -0.006, "structure_is_by_analogy": true}], "energy_above_that_mixture_meV_per_atom": 73}, "notes_on_the_results": {"notes": ["DFT reaches this structure both by itself and after a learned potential has taken the relaxation's first steps. No distortion of lower symmetry was looked for, except any that an order of spins or orbitals brings, so the crystal may be unstable against one.", "The magnetic order is undecided, since a rougher run with opposed spins, which are slight within the atomic spheres, ended near or below parallel spins and wasn't followed up. DFT often gives a metal weak moments that the real one lacks, so this one's may not be real.", "In its magnetic order, a distortion shifts atoms by up to 0.08 Å, which is averaged out in the structure that is given."]}, "run_times": {"relaxation_and_ground_state": ["The learned potential PET-MAD, first guess at the structure, which DFT may not use (20 atoms): 14 s on 4 vCPUs (Intel Xeon).", "r²SCAN single point, 2 runs (20 atoms, 8 k-points, spin-polarised): 2.3 to 4.1 min each on 4 vCPUs (Intel Xeon).", "r²SCAN single point, 15 runs (light settings): from 14 s (20 atoms, 36 k-points) to 8.9 min (80 atoms, 10 k-points, spin-polarised) on 16 vCPUs, summing to 39 min.", "r²SCAN relaxation, 6 runs (20 atoms, spin-polarised): from 96 s (20 k-points, 5 steps) to 50 min (42 k-points, 15 steps) on 16 vCPUs, summing to 90 min.", "r²SCAN single point with band energies (20 atoms, 96 k-points, bands at 81 k-points, spin-polarised): 17 min on 16 vCPUs (Intel Xeon).", "Together these used 40 vCPU-hours."]}}